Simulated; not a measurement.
{"formula": "AlSb", "space_group": "F-43m", "property": "the elastic constants, and the bulk, shear and Young's moduli", "method": {"name": "small strains, starting from the crystal as relaxed in SCAN", "program": "VASP 6.6.1", "run_in": "SCAN", "as_run": ["VASP strained the relaxed crystal, in SCAN."], "in_general": "The cell is strained slightly along each independent direction, its atoms are relaxed, and the elastic constants are read from the stresses, in the ground state's own method and magnetic order. The moduli are Hill's means for a dense polycrystal at 0 K. They say how a perfect crystal gives at first, and nothing of when it yields or breaks. Our DFT code, VASP or ABINIT gives the forces and stresses, and our own scripts fit the constants to them. Outside our DFT code they also relax the atoms, and they correct VASP's stress for its cutoff."}, "notes": ["VASP strained the relaxed crystal, in SCAN."], "values": {"bulk_modulus_in_GPa": 56, "shear_modulus_in_GPa": 33, "Young's_modulus_in_GPa": 82}, "structure": {"cell": {"a": 6.166}, "sites": [["Al", "4a", 0, 0, 0], ["Sb", "4c", 0.25, 0.25, 0.25]], "relaxed_in": "SCAN", "starting_structure": "a measured one from the Crystallography Open Database"}, "notes_on_the_results": {"notes": ["Elastic constants in GPa (atoms relaxed under strains of about 1%): C₁₁ = 86.3, C₁₂ = 41.0, C₄₄ = 41.7.", "A polycrystal, by Hill's mean: bulk modulus 56.1 GPa, shear modulus 32.7 GPa, Young's modulus 82.1 GPa, Poisson's ratio 0.26."]}, "run_times": {"this_calculation": ["The learned potential PET-OMat, finite-difference Hessian to precondition DFT's relaxation, 2 runs (2 atoms): 9 to 10 s each on 4 vCPUs (AMD EPYC).", "VASP, SCAN relaxation in a fixed cell for the elastic constants, 2 runs (2 atoms, 7×7×7 k-mesh, 2 steps): 68 to 70 s each on 4 vCPUs (Intel Xeon).", "Together these used 10 vCPU-minutes."]}}